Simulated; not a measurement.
{"formula": "K3LiPa2S6", "space_group": "C2/m", "property": "refractive index and optical absorption", "method": {"name": "r²SCAN+rVV10 by independent particles, moved to HSE06's gap, without excitons, local fields, phonons or spin–orbit coupling", "program": "dft", "known_error": "We have no test on magnets, and in our tests on 54 other crystals with direct gaps over 1.2 eV, it missed the refractive index measured below the gap by 3% on average."}, "notes": ["Spin–orbit coupling, which is left out, splits a partly filled f shell, and may change the gap and this spectrum markedly.", "The onsets share the error of HSE06's gap. We have no test on such magnets, and in our tests on four magnetic dioxides of actinides HSE06 missed the measured gap by 0.3 eV on average.", "Coordinates of k are in the reciprocal axes of the conventional cell.", "The remaining notes are on the crystal's structure and ground state.", "Few compounds of Pa have been made, so a missing competing phase is likelier than usual.", "A partly filled 5f shell has several states in r²SCAN, and a calculation can end in one that is up to 0.1 eV per atom above the lowest, with another gap and another ranking of the magnetic orders.", "r²SCAN puts the filled 5f levels of protactinium too high and the empty ones too low, so the real gap may be much wider than r²SCAN's.", "With spin–orbit coupling a gap in r²SCAN+rVV10 is usually too narrow, so it needn't be nearer the real one than the gap without.", "r²SCAN+rVV10 can choose the wrong magnetic order, or give one to a crystal that really has none."], "caution": "Some of these results are doubtful; see the notes after them.", "structure": {"cell": {"a": 7.065, "b": 12.243, "c": 7.601, "beta": 107.89}, "sites": [["K", "2a", 0, 0, 0], ["K", "4g", 0, 0.3402, 0], ["Li", "2d", 0, 0.5, 0.5], ["Pa", "4h", 0, 0.1672, 0.5], ["S", "4i", 0.2235, 0, 0.7026], ["S", "8j", 0.2417, 0.3269, 0.7064]], "relaxed_in": "r²SCAN+rVV10", "starting_structure": "a calculated one from the Alexandria database"}, "values": {"refractive_index_at_long_wavelengths": 2.1, "electronic_permittivity": 4.41, "refractive_index_at_589_nm": 2.23, "refractive_index_at_589_nm_by_polarisation": {"perpendicular to the ab plane": 2.14, "along b": 2.28, "along a": 2.28}, "birefringence_at_long_wavelengths": 0.106, "birefringence_at_589_nm": 0.14, "abbe_number": null, "onset_of_direct_absorption_at_1_per_μm_eV": 2.21, "onset_above_band_gap_eV": 0.0, "onset_of_direct_absorption_at_10_per_μm_eV": 4.73, "direct_absorption_at_589_nm_per_μm": 0, "efficiency_of_an_ideal_solar_cell_0.5_μm_thick_by_direct_absorption_percent": 13.8}, "ground_state": {"method": "r²SCAN+rVV10", "program": "dft", "energy_above_hull_meV_per_atom": 8, "magnetic_order": "antiferromagnetic"}, "notes_on_the_results": {"notes": ["Every transition is moved up by 1.41 eV, which makes the least direct gap 2.21 eV, as in HSE06. That is also its band gap.", "The transition across r²SCAN+rVV10's least direct gap, at the zone-boundary point k = (0, 1, 0), is weak: its Kane energy 2|p|²/m is 0.01 eV, as a mean over polarisations. The first transition at that point whose mean Kane energy is 1 eV or more lies 2.71 eV higher.", "Up to 9 eV, the mean ε₂, smoothed by 0.1 eV, has 5 peaks, of which the lowest in energy and the most prominent are 0.44 at 2.3 eV, 5.5 at 5.5 eV, 5.6 at 6.5 eV and 4.4 at 7.8 eV.", "The mean index rises by 0.1228 from 656 to 486 nm, for an Abbe number of 10.1, which doesn't count, since the crystal absorbs at or near those wavelengths.", "Sunlight (AM1.5G) offers 10.5 mA/cm² above the band gap of 2.21 eV, of which a film 500 nm thick on a mirror, with no reflection at its front, absorbs 7.9. With only the radiative loss of a perfect absorber with that gap, a film's efficiency would be 13.8%. That is as uncertain as the absorption near the edge.", "The shift exceeds the gap that it corrects, so the strength of the absorption near the edge is uncertain. Where that absorption is strong, the index is uncertain too, even at long wavelengths. In a magnet one shift for all transitions is crude, and those within an ion's own shell, which colour many such crystals, are missing. With Pa, spin–orbit coupling could lower the edge by anything from almost nothing to about 1.2 eV, and no value from this spectrum is corrected for that. If p, d or f levels of Pa form a band edge, spin–orbit coupling mixes them, which can brighten a weak or forbidden transition, though not one that parity forbids. r²SCAN+rVV10 misplaces the f levels of Pa, so the transitions from or to them are unreliable.", "The remaining notes are on the crystal's structure and ground state.", "The ground state's moments on protactinium are the spins alone, without the orbital moments that spin–orbit coupling brings. The real moments on protactinium, and their order, may be quite different, or they may vanish."]}, "run_times": {"this_property": ["HSE06 single point with band energies, 2 runs (12 atoms, 3×3×3 k-mesh, bands at 5 k-points, spin-polarised): 2.8 to 3.4 min each on 16 vCPUs (Intel Xeon).", "PBEsol+U single point, 2 runs (12 atoms, 8 k-points, spin-polarised): 13 to 49 s each on 4 vCPUs (Intel Xeon).", "PBEsol+U search for the lowest filling of the orbitals (12 atoms, 8 k-points, spin-polarised, light settings): 2.0 min on 4 vCPUs (Intel Xeon).", "r²SCAN+rVV10 single point with independent-particle optics, 2 runs (12 atoms, 135 k-points, spin-polarised): 93 s (1 k-point for the optics, 43 empty bands) and 8.2 min (81 empty bands, k·p interpolation between the k-points) on 16 vCPUs (Intel Xeon).", "Together these used 4.4 vCPU-hours."]}}